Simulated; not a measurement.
{"material": "amorphous LuTbO₃ on GaN", "family": "amorphous insulators on GaN and silicon carbide", "design": {"channel": "GaN", "host": "Tb", "guest": "Lu", "share": 0.5, "nitrogen": 0}, "what": "one periodic stack of amorphous LuTbO₃ and GaN(0001), with two interfaces", "formula": "Ga120Lu21Tb21H18N120O72", "method": "Quenched from the melt with the learned potential PET-MAD, and partly relaxed in r²SCAN (our DFT code) with the channel's inner planes held. The barriers use this stack's line-up, HSE06 edges for the channel, and dielectric-dependent PBE0 edges for the vibrating glass. The channel is two mirrored halves, whose backs are capped with hydrogen and face each other across a gap.", "check_against_measurements": {"summary": "Barriers for holes were compared with 18 photoemission values from three groups, mostly of simple oxides on GaN. A change of insulator within one group's values was 0.63 eV off, against 1.03 eV for predicting no change, but among the metal oxides alone it was hardly better than predicting no change. Barriers for electrons failed the same check (1.6 eV off, no better than no change), and oxynitrides, the interface's own dipole and the other properties are unchecked.", "properties": {"barrier for holes": {"bar": "missed, with an error in a change of 0.63 eV, where 0.5 was allowed and predicting no change gives 1.03", "least_change_taken_as_resolved": "0.65 eV"}}, "failed": {"barrier for electrons": "an error in a change of 1.63 eV, against a bar of 0.50 and 1.60 for predicting no change"}}, "known_limit": "Against 12 measured cases on GaN and SiC, ten of this method's conduction edges were within about 0.8 eV, as often high as low. MgO's was about 3 eV too low, and that of an oxide of Al and Ti 1.5 eV too high. So a change in the barrier for electrons between insulators was no better than predicting none. Where our DFT code holds a lanthanide's 4f shell in the core, it uses pslibrary's PAW files with an added f projector. That projector was set by agreement with VASP, so a repeat in VASP isn't wholly independent.", "caveats": ["The learned potential treated Tb as Y. DFT has Tb with its 4f shell in the core, so the edges leave out any 4f levels.", "By our own rule, a cell is partly crystallised if its cations' strongest Bragg peak is over half a perfect crystal's. Glassy ones have 0.15 to 0.4 of it, and some lie between.", "The hybrid's gaps of these glasses can miss those of real films by about 2 eV either way. Silica's is 9.9 eV against a measured 8.9 (Afanas'ev and Stesmans, 2000), and MgO's barriers on GaN are 2.3 eV for holes and 0.1 for electrons, against a measured 1.2 and 2.8 (Supardan and colleagues, 2019)."], "quench_ps": 13.8, "partly_crystallised": false, "strongest_bragg_peak_of_the_cations": 0.289, "barriers_ev": {"electrons": 0.852, "holes": 1.531}, "r2scan_gap_at_one_k_point_ev": 2.193, "largest_force_left_ev_angstrom": 0.049, "structure_from_learned_potential": {"lattice_angstrom": [[9.567, 5.524, 0.0], [-9.567, 5.524, 0.0], [0.0, 0.0, 48.092]], "sites_fractional": [["Ga", 0.0044, 0.5082, 0.5832], ["Ga", 0.1714, 0.8371, 0.5839], ["Ga", 0.9977, 0.0037, 0.5814], ["Ga", 0.1669, 0.3355, 0.5752], ["Ga", 0.3333, 0.6702, 0.5825], ["Ga", 0.3378, 0.1681, 0.5841], ["Ga", 0.5005, 0.5005, 0.5856], ["Ga", 0.664, 0.8304, 0.5815], ["Ga", 0.5026, 0.0015, 0.585], ["Ga", 0.671, 0.3414, 0.585], ["Ga", 0.8404, 0.6749, 0.5872], ["Ga", 0.8297, 0.1666, 0.5822], ["N", 0.169, 0.6713, 0.5692], ["N", 0.336, 0.0025, 0.5702], ["N", 0.17, 0.1693, 0.5696], ["N", 0.3361, 0.5024, 0.57], ["N", 0.4997, 0.8348, 0.5694], ["N", 0.5012, 0.337, 0.5708], ["N", 0.6683, 0.6635, 0.571], ["N", 0.8299, 0.0003, 0.5689], ["N", 0.6667, 0.1727, 0.5702], ["N", 0.8373, 0.5073, 0.5711], ["N", 0.0034, 0.8375, 0.5705], ["N", 0.9997, 0.3362, 0.5696], ["Ga", 0.1669, 0.6676, 0.5291], ["Ga", 0.3339, 0.9999, 0.5299], ["Ga", 0.1677, 0.165, 0.5284], ["Ga", 0.3366, 0.5026, 0.5286], ["Ga", 0.5002, 0.8345, 0.5293], ["Ga", 0.5006, 0.3341, 0.5301], ["Ga", 0.6676, 0.6656, 0.5301], ["Ga", 0.8325, 0.9998, 0.5288], ["Ga", 0.6655, 0.1675, 0.5298], ["Ga", 0.8331, 0.5012, 0.5303], ["Ga", 0.9999, 0.8322, 0.5299], ["Ga", 0.9978, 0.3338, 0.5284], ["N", 0.0, 0.5, 0.5161], ["N", 0.1667, 0.8333, 0.5161], ["N", 0.0, 0.0, 0.5161], ["N", 0.1667, 0.3333, 0.5161], ["N", 0.3333, 0.6667, 0.5161], ["N", 0.3333, 0.1667, 0.5161], ["N", 0.5, 0.5, 0.5161], ["N", 0.6667, 0.8333, 0.5161], ["N", 0.5, 0.0, 0.5161], ["N", 0.6667, 0.3333, 0.5161], ["N", 0.8333, 0.6667, 0.5161], ["N", 0.8333, 0.1667, 0.5161], ["Ga", 0.0, 0.5, 0.4754], ["Ga", 0.1667, 0.8333, 0.4754], ["Ga", 0.0, 0.0, 0.4754], ["Ga", 0.1667, 0.3333, 0.4754], ["Ga", 0.3333, 0.6667, 0.4754], ["Ga", 0.3333, 0.1667, 0.4754], ["Ga", 0.5, 0.5, 0.4754], ["Ga", 0.6667, 0.8333, 0.4754], ["Ga", 0.5, 0.0, 0.4754], ["Ga", 0.6667, 0.3333, 0.4754], ["Ga", 0.8333, 0.6667, 0.4754], ["Ga", 0.8333, 0.1667, 0.4754], ["N", 0.1667, 0.6667, 0.4621], ["N", 0.3333, 1.0, 0.4621], ["N", 0.1667, 0.1667, 0.4621], ["N", 0.3333, 0.5, 0.4621], ["N", 0.5, 0.8333, 0.4621], ["N", 0.5, 0.3333, 0.4621], ["N", 0.6667, 0.6667, 0.4621], ["N", 0.8333, 1.0, 0.4621], ["N", 0.6667, 0.1667, 0.4621], ["N", 0.8333, 0.5, 0.4621], ["N", 0.0, 0.8333, 0.4621], ["N", 1.0, 0.3333, 0.4621], ["Ga", 0.1667, 0.6667, 0.4214], ["Ga", 0.3333, 1.0, 0.4214], ["Ga", 0.1667, 0.1667, 0.4214], ["Ga", 0.3333, 0.5, 0.4214], ["Ga", 0.5, 0.8333, 0.4214], ["Ga", 0.5, 0.3333, 0.4214], ["Ga", 0.6667, 0.6667, 0.4214], ["Ga", 0.8333, 1.0, 0.4214], ["Ga", 0.6667, 0.1667, 0.4214], ["Ga", 0.8333, 0.5, 0.4214], ["Ga", 0.0, 0.8333, 0.4214], ["Ga", 1.0, 0.3333, 0.4214], ["N", 0.0, 0.5, 0.4081], ["N", 0.1667, 0.8333, 0.4081], ["N", 0.0, 0.0, 0.4081], ["N", 0.1667, 0.3333, 0.4081], ["N", 0.3333, 0.6667, 0.4081], ["N", 0.3333, 0.1667, 0.4081], ["N", 0.5, 0.5, 0.4081], ["N", 0.6667, 0.8333, 0.4081], ["N", 0.5, 0.0, 0.4081], ["N", 0.6667, 0.3333, 0.4081], ["N", 0.8333, 0.6667, 0.4081], ["N", 0.8333, 0.1667, 0.4081], ["Ga", 0.0, 0.5, 0.3674], ["Ga", 0.1667, 0.8333, 0.3674], ["Ga", 0.0, 0.0, 0.3674], ["Ga", 0.1667, 0.3333, 0.3674], ["Ga", 0.3333, 0.6667, 0.3674], ["Ga", 0.3333, 0.1667, 0.3674], ["Ga", 0.5, 0.5, 0.3674], ["Ga", 0.6667, 0.8333, 0.3674], ["Ga", 0.5, 0.0, 0.3674], ["Ga", 0.6667, 0.3333, 0.3674], ["Ga", 0.8333, 0.6667, 0.3674], ["Ga", 0.8333, 0.1667, 0.3674], ["N", 0.1667, 0.6667, 0.3541], ["N", 0.3333, 1.0, 0.3541], ["N", 0.1667, 0.1667, 0.3541], ["N", 0.3333, 0.5, 0.3541], ["N", 0.5, 0.8333, 0.3541], ["N", 0.5, 0.3333, 0.3541], ["N", 0.6667, 0.6667, 0.3541], ["N", 0.8333, 1.0, 0.3541], ["N", 0.6667, 0.1667, 0.3541], ["N", 0.8333, 0.5, 0.3541], ["N", 0.0, 0.8333, 0.3541], ["N", 1.0, 0.3333, 0.3541], ["H", 0.3333, 1.0, 0.3329], ["H", 0.1667, 0.1667, 0.3329], ["H", 0.3333, 0.5, 0.3329], ["H", 0.5, 0.8333, 0.3329], ["H", 0.6667, 0.6667, 0.3329], ["H", 0.6667, 0.1667, 0.3329], ["H", 0.8333, 0.5, 0.3329], ["H", 0.0, 0.8333, 0.3329], ["H", 1.0, 0.3333, 0.3329], ["Ga", 0.999, 0.5058, 0.9983], ["Ga", 0.1673, 0.8352, 0.9992], ["Ga", 0.0002, 0.0004, 0.9974], ["Ga", 0.1633, 0.3328, 0.999], ["Ga", 0.3327, 0.6668, 0.007], ["Ga", 0.3342, 0.1697, 0.9991], ["Ga", 0.5026, 0.5018, 0.998], ["Ga", 0.6674, 0.8332, 0.0015], ["Ga", 0.4968, 0.999, 0.0011], ["Ga", 0.6704, 0.3324, 0.9987], ["Ga", 0.8291, 0.6661, 0.9987], ["Ga", 0.8312, 0.1651, 0.0012], ["N", 0.1669, 0.6693, 0.0136], ["N", 0.3318, 0.0023, 0.0134], ["N", 0.1661, 0.1676, 0.0124], ["N", 0.3328, 0.4984, 0.0124], ["N", 0.4992, 0.8333, 0.0147], ["N", 0.5012, 0.3349, 0.0125], ["N", 0.6644, 0.6657, 0.0138], ["N", 0.8362, 0.0002, 0.0134], ["N", 0.6644, 0.1636, 0.014], ["N", 0.8333, 0.5029, 0.013], ["N", 0.9989, 0.8332, 0.0124], ["N", 0.9987, 0.3363, 0.0129], ["Ga", 0.1646, 0.6669, 0.0546], ["Ga", 0.3328, 0.0005, 0.0538], ["Ga", 0.1663, 0.166, 0.0532], ["Ga", 0.3337, 0.4977, 0.0542], ["Ga", 0.5015, 0.8349, 0.0552], ["Ga", 0.5006, 0.3334, 0.0531], ["Ga", 0.6667, 0.6659, 0.0539], ["Ga", 0.8349, 0.0004, 0.0538], ["Ga", 0.6666, 0.167, 0.0541], ["Ga", 0.8331, 0.5005, 0.0533], ["Ga", 0.9993, 0.8334, 0.053], ["Ga", 1.0, 0.3341, 0.0535], ["N", 0.0, 0.5, 0.0673], ["N", 0.1667, 0.8333, 0.0673], ["N", 0.0, 0.0, 0.0673], ["N", 0.1667, 0.3333, 0.0673], ["N", 0.3333, 0.6667, 0.0673], ["N", 0.3333, 0.1667, 0.0673], ["N", 0.5, 0.5, 0.0673], ["N", 0.6667, 0.8333, 0.0673], ["N", 0.5, 0.0, 0.0673], ["N", 0.6667, 0.3333, 0.0673], ["N", 0.8333, 0.6667, 0.0673], ["N", 0.8333, 0.1667, 0.0673], ["Ga", 0.0, 0.5, 0.108], ["Ga", 0.1667, 0.8333, 0.108], ["Ga", 0.0, 0.0, 0.108], ["Ga", 0.1667, 0.3333, 0.108], ["Ga", 0.3333, 0.6667, 0.108], ["Ga", 0.3333, 0.1667, 0.108], ["Ga", 0.5, 0.5, 0.108], ["Ga", 0.6667, 0.8333, 0.108], ["Ga", 0.5, 0.0, 0.108], ["Ga", 0.6667, 0.3333, 0.108], ["Ga", 0.8333, 0.6667, 0.108], ["Ga", 0.8333, 0.1667, 0.108], ["N", 0.1667, 0.6667, 0.1213], ["N", 0.3333, 1.0, 0.1213], ["N", 0.1667, 0.1667, 0.1213], ["N", 0.3333, 0.5, 0.1213], ["N", 0.5, 0.8333, 0.1213], ["N", 0.5, 0.3333, 0.1213], ["N", 0.6667, 0.6667, 0.1213], ["N", 0.8333, 1.0, 0.1213], ["N", 0.6667, 0.1667, 0.1213], ["N", 0.8333, 0.5, 0.1213], ["N", 0.0, 0.8333, 0.1213], ["N", 1.0, 0.3333, 0.1213], ["Ga", 0.1667, 0.6667, 0.162], ["Ga", 0.3333, 1.0, 0.162], ["Ga", 0.1667, 0.1667, 0.162], ["Ga", 0.3333, 0.5, 0.162], ["Ga", 0.5, 0.8333, 0.162], ["Ga", 0.5, 0.3333, 0.162], ["Ga", 0.6667, 0.6667, 0.162], ["Ga", 0.8333, 1.0, 0.162], ["Ga", 0.6667, 0.1667, 0.162], ["Ga", 0.8333, 0.5, 0.162], ["Ga", 0.0, 0.8333, 0.162], ["Ga", 1.0, 0.3333, 0.162], ["N", 0.0, 0.5, 0.1753], ["N", 0.1667, 0.8333, 0.1753], ["N", 0.0, 0.0, 0.1753], ["N", 0.1667, 0.3333, 0.1753], ["N", 0.3333, 0.6667, 0.1753], ["N", 0.3333, 0.1667, 0.1753], ["N", 0.5, 0.5, 0.1753], ["N", 0.6667, 0.8333, 0.1753], ["N", 0.5, 0.0, 0.1753], ["N", 0.6667, 0.3333, 0.1753], ["N", 0.8333, 0.6667, 0.1753], ["N", 0.8333, 0.1667, 0.1753], ["Ga", 0.0, 0.5, 0.216], ["Ga", 0.1667, 0.8333, 0.216], ["Ga", 0.0, 0.0, 0.216], ["Ga", 0.1667, 0.3333, 0.216], ["Ga", 0.3333, 0.6667, 0.216], ["Ga", 0.3333, 0.1667, 0.216], ["Ga", 0.5, 0.5, 0.216], ["Ga", 0.6667, 0.8333, 0.216], ["Ga", 0.5, 0.0, 0.216], ["Ga", 0.6667, 0.3333, 0.216], ["Ga", 0.8333, 0.6667, 0.216], ["Ga", 0.8333, 0.1667, 0.216], ["N", 0.1667, 0.6667, 0.2293], ["N", 0.3333, 1.0, 0.2293], ["N", 0.1667, 0.1667, 0.2293], ["N", 0.3333, 0.5, 0.2293], ["N", 0.5, 0.8333, 0.2293], ["N", 0.5, 0.3333, 0.2293], ["N", 0.6667, 0.6667, 0.2293], ["N", 0.8333, 1.0, 0.2293], ["N", 0.6667, 0.1667, 0.2293], ["N", 0.8333, 0.5, 0.2293], ["N", 0.0, 0.8333, 0.2293], ["N", 1.0, 0.3333, 0.2293], ["H", 0.3333, 1.0, 0.2505], ["H", 0.1667, 0.1667, 0.2505], ["H", 0.3333, 0.5, 0.2505], ["H", 0.5, 0.8333, 0.2505], ["H", 0.6667, 0.6667, 0.2505], ["H", 0.6667, 0.1667, 0.2505], ["H", 0.8333, 0.5, 0.2505], ["H", 0.0, 0.8333, 0.2505], ["H", 1.0, 0.3333, 0.2505], ["O", 0.9918, 0.0194, 0.619], ["O", 0.0328, 0.501, 0.7365], ["O", 0.0079, 0.2414, 0.9066], ["O", 0.1113, 0.2856, 0.6571], ["O", 0.6498, 0.8735, 0.9094], ["O", 0.8888, 0.1761, 0.7215], ["Tb", 0.6833, 0.5347, 0.6506], ["Lu", 0.8008, 0.9242, 0.8798], ["O", 0.5616, 0.6108, 0.6823], ["Tb", 0.8716, 0.4416, 0.7038], ["O", 0.3477, 0.6743, 0.6787], ["O", 0.0149, 0.0019, 0.9587], ["Lu", 0.0029, 0.8272, 0.9389], ["O", 0.4136, 0.6732, 0.8113], ["O", 0.1749, 0.8434, 0.9612], ["O", 0.9204, 0.9313, 0.676], ["O", 0.3977, 0.2155, 0.7358], ["Lu", 0.9791, 0.3376, 0.9436], ["O", 0.5636, 0.5032, 0.7595], ["Tb", 0.5469, 0.1452, 0.7553], ["Tb", 0.052, 0.1529, 0.6955], ["O", 0.4681, 0.0607, 0.6893], ["O", 0.677, 0.3012, 0.7249], ["Lu", 0.2097, 0.5217, 0.7096], ["Tb", 0.5293, 0.4011, 0.8044], ["Lu", 0.7263, 0.1977, 0.8147], ["O", 0.0104, 0.0514, 0.8592], ["Tb", 0.0962, 0.1204, 0.8147], ["O", 0.0286, 0.5155, 0.6208], ["O", 0.148, 0.3267, 0.9608], ["Lu", 0.2232, 0.2364, 0.7538], ["O", 0.5101, 0.1536, 0.9104], ["O", 0.2119, 0.1008, 0.6734], ["O", 0.0581, 0.5051, 0.6782], ["O", 0.5706, 0.3875, 0.8482], ["O", 0.5024, 0.3378, 0.6719], ["O", 0.4814, 0.4992, 0.6252], ["O", 0.3013, 0.2063, 0.7954], ["O", 0.0948, 0.0419, 0.7284], ["Tb", 0.1669, 0.1857, 0.9312], ["Tb", 0.8003, 0.9835, 0.643], ["Lu", 0.7957, 0.0086, 0.7549], ["O", 0.7901, 0.5776, 0.695], ["O", 0.8277, 0.1575, 0.9626], ["O", 0.5109, 0.0029, 0.6223], ["Tb", 0.1934, 0.5075, 0.8099], ["O", 0.8823, 0.8103, 0.8996], ["Lu", 0.9697, 0.3232, 0.765], ["O", 0.9374, 0.7247, 0.759], ["O", 0.7792, 0.0842, 0.8469], ["O", 0.5608, 0.2293, 0.7973], ["O", 0.1742, 0.8329, 0.6226], ["O", 0.3461, 0.2899, 0.9057], ["Lu", 0.9581, 0.3409, 0.6457], ["Tb", 0.92, 0.8052, 0.7127], ["O", 0.6526, 0.8383, 0.9641], ["Tb", 0.7378, 0.5961, 0.8643], ["Lu", 0.732, 0.6935, 0.7716], ["O", 0.7496, 0.5986, 0.8089], ["Lu", 0.9809, 0.6937, 0.8093], ["O", 0.0987, 0.9162, 0.8143], ["Tb", 0.552, 0.417, 0.7154], ["O", 0.9969, 0.1302, 0.7762], ["O", 0.3401, 0.6907, 0.7373], ["O", 0.5115, 0.9741, 0.8114], ["O", 0.669, 0.3632, 0.623], ["Lu", 0.4894, 0.6833, 0.6463], ["O", 0.1877, 0.4034, 0.7726], ["Tb", 0.436, 0.8129, 0.7749], ["O", 0.6559, 0.813, 0.6197], ["Tb", 0.5281, 0.1676, 0.6472], ["O", 0.6881, 0.7601, 0.8535], ["O", 0.1732, 0.9741, 0.9105], ["O", 0.7431, 0.812, 0.7331], ["Tb", 0.0924, 0.9075, 0.8677], ["O", 0.9384, 0.3771, 0.8074], ["O", 0.3384, 0.1743, 0.96], ["Lu", 0.3169, 0.3014, 0.6505], ["O", 0.3077, 0.0557, 0.8514], ["O", 0.125, 0.8122, 0.706], ["O", 0.8367, 0.1673, 0.6201], ["O", 0.9659, 0.688, 0.853], ["O", 0.3256, 0.6542, 0.6203], ["Tb", 0.5407, 0.7666, 0.7093], ["O", 0.6456, 0.9236, 0.6773], ["Lu", 0.3459, 0.0118, 0.9381], ["Tb", 0.5427, 0.3537, 0.9362], ["O", 0.3351, 0.9449, 0.7634], ["O", 0.1501, 0.3259, 0.836], ["O", 0.6496, 0.5232, 0.9054], ["O", 0.7517, 0.1631, 0.7737], ["O", 0.588, 0.9625, 0.7377], ["Lu", 0.4386, 0.2261, 0.8769], ["O", 0.6783, 0.3202, 0.9617], ["O", 0.7748, 0.2678, 0.6713], ["O", 0.2345, 0.3447, 0.7147], ["O", 0.3377, 0.1691, 0.6223], ["O", 0.4798, 0.9716, 0.9632], ["Lu", 0.282, 0.036, 0.7079], ["O", 0.856, 0.6984, 0.6257], ["O", 0.161, 0.6834, 0.7929], ["O", 0.8204, 0.6877, 0.9608], ["O", 0.016, 0.5196, 0.961], ["Lu", 0.6539, 0.9997, 0.942], ["Tb", 0.0693, 0.9248, 0.6444], ["Lu", 0.9895, 0.2315, 0.8637], ["O", 0.6756, 0.8492, 0.7869], ["Lu", 0.3363, 0.0272, 0.8086], ["O", 0.5128, 0.5116, 0.96], ["Tb", 0.6606, 0.6912, 0.9338], ["Lu", 0.5975, 0.8444, 0.8271], ["Tb", 0.1905, 0.6792, 0.6484], ["Tb", 0.1393, 0.7318, 0.7487], ["Lu", 0.6706, 0.1009, 0.7001]]}, "structure_after_r2scan": {"lattice_angstrom": [[9.567, 5.524, 0.0], [-9.567, 5.524, 0.0], [0.0, 0.0, 48.092]], "sites_fractional": [["Ga", 0.0042, 0.5045, 0.5837], ["Ga", 0.1723, 0.8339, 0.5845], ["Ga", 0.9969, 0.0007, 0.5819], ["Ga", 0.1669, 0.3331, 0.5757], ["Ga", 0.3332, 0.6671, 0.583], ["Ga", 0.3383, 0.1644, 0.5839], ["Ga", 0.4999, 0.4961, 0.5858], ["Ga", 0.6636, 0.8265, 0.5817], ["Ga", 0.5039, 0.9972, 0.5846], ["Ga", 0.6705, 0.3368, 0.5854], ["Ga", 0.8388, 0.6701, 0.5873], ["Ga", 0.8301, 0.1641, 0.5818], ["N", 0.1688, 0.668, 0.5696], ["N", 0.3366, 0.9987, 0.5703], ["N", 0.1695, 0.1662, 0.57], ["N", 0.3364, 0.4998, 0.5702], ["N", 0.4996, 0.8301, 0.5693], ["N", 0.5017, 0.3338, 0.5708], ["N", 0.6679, 0.6599, 0.5711], ["N", 0.8295, 0.9967, 0.5689], ["N", 0.6668, 0.1698, 0.57], ["N", 0.837, 0.5037, 0.5714], ["N", 0.0034, 0.8346, 0.5711], ["N", 1.0, 0.3341, 0.5695], ["Ga", 0.1669, 0.6674, 0.5295], ["Ga", 0.3339, 0.9992, 0.53], ["Ga", 0.1675, 0.1647, 0.5287], ["Ga", 0.3366, 0.5024, 0.5289], ["Ga", 0.5001, 0.8339, 0.5293], ["Ga", 0.5009, 0.3339, 0.5302], ["Ga", 0.6675, 0.665, 0.5302], ["Ga", 0.8323, 0.9993, 0.5289], ["Ga", 0.6655, 0.1673, 0.5298], ["Ga", 0.8331, 0.5008, 0.5305], ["Ga", 0.0, 0.8319, 0.5303], ["Ga", 0.9981, 0.3338, 0.5285], ["N", 0.0, 0.5, 0.5161], ["N", 0.1667, 0.8333, 0.5161], ["N", 0.0, 0.0, 0.5161], ["N", 0.1667, 0.3333, 0.5161], ["N", 0.3333, 0.6667, 0.5161], ["N", 0.3333, 0.1667, 0.5161], ["N", 0.5, 0.5, 0.5161], ["N", 0.6667, 0.8333, 0.5161], ["N", 0.5, 0.0, 0.5161], ["N", 0.6667, 0.3333, 0.5161], ["N", 0.8333, 0.6667, 0.5161], ["N", 0.8333, 0.1667, 0.5161], ["Ga", 0.0, 0.5, 0.4754], ["Ga", 0.1667, 0.8333, 0.4754], ["Ga", 0.0, 0.0, 0.4754], ["Ga", 0.1667, 0.3333, 0.4754], ["Ga", 0.3333, 0.6667, 0.4754], ["Ga", 0.3333, 0.1667, 0.4754], ["Ga", 0.5, 0.5, 0.4754], ["Ga", 0.6667, 0.8333, 0.4754], ["Ga", 0.5, 0.0, 0.4754], ["Ga", 0.6667, 0.3333, 0.4754], ["Ga", 0.8333, 0.6667, 0.4754], ["Ga", 0.8333, 0.1667, 0.4754], ["N", 0.1667, 0.6667, 0.4621], ["N", 0.3333, 1.0, 0.4621], ["N", 0.1667, 0.1667, 0.4621], ["N", 0.3333, 0.5, 0.4621], ["N", 0.5, 0.8333, 0.4621], ["N", 0.5, 0.3333, 0.4621], ["N", 0.6667, 0.6667, 0.4621], ["N", 0.8333, 1.0, 0.4621], ["N", 0.6667, 0.1667, 0.4621], ["N", 0.8333, 0.5, 0.4621], ["N", 0.0, 0.8333, 0.4621], ["N", 1.0, 0.3333, 0.4621], ["Ga", 0.1667, 0.6667, 0.4214], ["Ga", 0.3333, 1.0, 0.4214], ["Ga", 0.1667, 0.1667, 0.4214], ["Ga", 0.3333, 0.5, 0.4214], ["Ga", 0.5, 0.8333, 0.4214], ["Ga", 0.5, 0.3333, 0.4214], ["Ga", 0.6667, 0.6667, 0.4214], ["Ga", 0.8333, 1.0, 0.4214], ["Ga", 0.6667, 0.1667, 0.4214], ["Ga", 0.8333, 0.5, 0.4214], ["Ga", 0.0, 0.8333, 0.4214], ["Ga", 1.0, 0.3333, 0.4214], ["N", 0.0, 0.5, 0.4081], ["N", 0.1667, 0.8333, 0.4081], ["N", 0.0, 0.0, 0.4081], ["N", 0.1667, 0.3333, 0.4081], ["N", 0.3333, 0.6667, 0.4081], ["N", 0.3333, 0.1667, 0.4081], ["N", 0.5, 0.5, 0.4081], ["N", 0.6667, 0.8333, 0.4081], ["N", 0.5, 0.0, 0.4081], ["N", 0.6667, 0.3333, 0.4081], ["N", 0.8333, 0.6667, 0.4081], ["N", 0.8333, 0.1667, 0.4081], ["Ga", 0.0, 0.5, 0.3674], ["Ga", 0.1667, 0.8333, 0.3674], ["Ga", 0.0, 0.0, 0.3674], ["Ga", 0.1667, 0.3333, 0.3674], ["Ga", 0.3333, 0.6667, 0.3674], ["Ga", 0.3333, 0.1667, 0.3674], ["Ga", 0.5, 0.5, 0.3674], ["Ga", 0.6667, 0.8333, 0.3674], ["Ga", 0.5, 0.0, 0.3674], ["Ga", 0.6667, 0.3333, 0.3674], ["Ga", 0.8333, 0.6667, 0.3674], ["Ga", 0.8333, 0.1667, 0.3674], ["N", 0.1667, 0.6667, 0.3541], ["N", 0.3333, 1.0, 0.3541], ["N", 0.1667, 0.1667, 0.3541], ["N", 0.3333, 0.5, 0.3541], ["N", 0.5, 0.8333, 0.3541], ["N", 0.5, 0.3333, 0.3541], ["N", 0.6667, 0.6667, 0.3541], ["N", 0.8333, 1.0, 0.3541], ["N", 0.6667, 0.1667, 0.3541], ["N", 0.8333, 0.5, 0.3541], ["N", 0.0, 0.8333, 0.3541], ["N", 1.0, 0.3333, 0.3541], ["H", 0.3333, 1.0, 0.3329], ["H", 0.1667, 0.1667, 0.3329], ["H", 0.3333, 0.5, 0.3329], ["H", 0.5, 0.8333, 0.3329], ["H", 0.6667, 0.6667, 0.3329], ["H", 0.6667, 0.1667, 0.3329], ["H", 0.8333, 0.5, 0.3329], ["H", 0.0, 0.8333, 0.3329], ["H", 1.0, 0.3333, 0.3329], ["Ga", 0.9986, 0.5048, 0.998], ["Ga", 0.1682, 0.835, 0.0001], ["Ga", 0.9999, 0.9989, 0.9974], ["Ga", 0.1631, 0.331, 0.9986], ["Ga", 0.3326, 0.6677, 0.0068], ["Ga", 0.3327, 0.1694, 1.0], ["Ga", 0.5014, 0.5044, 0.9991], ["Ga", 0.6663, 0.8358, 0.0007], ["Ga", 0.497, 0.9982, 0.0018], ["Ga", 0.6684, 0.3303, 0.9986], ["Ga", 0.828, 0.6658, 0.9996], ["Ga", 0.8306, 0.1645, 0.9999], ["N", 0.1657, 0.6678, 0.0137], ["N", 0.3321, 0.0029, 0.0138], ["N", 0.1644, 0.1665, 0.0126], ["N", 0.3304, 0.498, 0.0126], ["N", 0.4988, 0.8328, 0.0151], ["N", 0.5007, 0.3363, 0.0125], ["N", 0.6644, 0.6685, 0.0139], ["N", 0.8368, 0.0012, 0.013], ["N", 0.6655, 0.1636, 0.0139], ["N", 0.8322, 0.5011, 0.0127], ["N", 0.999, 0.8329, 0.0126], ["N", 0.9986, 0.3352, 0.0123], ["Ga", 0.1644, 0.6666, 0.0545], ["Ga", 0.333, 0.0007, 0.054], ["Ga", 0.1658, 0.1659, 0.0533], ["Ga", 0.333, 0.4976, 0.0542], ["Ga", 0.5015, 0.8347, 0.0553], ["Ga", 0.5006, 0.3336, 0.0532], ["Ga", 0.6667, 0.6668, 0.0539], ["Ga", 0.8349, 0.0007, 0.0535], ["Ga", 0.6672, 0.1671, 0.054], ["Ga", 0.8329, 0.5002, 0.0532], ["Ga", 0.9993, 0.8336, 0.0532], ["Ga", 0.9997, 0.3337, 0.0531], ["N", 0.0, 0.5, 0.0673], ["N", 0.1667, 0.8333, 0.0673], ["N", 0.0, 0.0, 0.0673], ["N", 0.1667, 0.3333, 0.0673], ["N", 0.3333, 0.6667, 0.0673], ["N", 0.3333, 0.1667, 0.0673], ["N", 0.5, 0.5, 0.0673], ["N", 0.6667, 0.8333, 0.0673], ["N", 0.5, 0.0, 0.0673], ["N", 0.6667, 0.3333, 0.0673], ["N", 0.8333, 0.6667, 0.0673], ["N", 0.8333, 0.1667, 0.0673], ["Ga", 0.0, 0.5, 0.108], ["Ga", 0.1667, 0.8333, 0.108], ["Ga", 0.0, 0.0, 0.108], ["Ga", 0.1667, 0.3333, 0.108], ["Ga", 0.3333, 0.6667, 0.108], ["Ga", 0.3333, 0.1667, 0.108], ["Ga", 0.5, 0.5, 0.108], ["Ga", 0.6667, 0.8333, 0.108], ["Ga", 0.5, 0.0, 0.108], ["Ga", 0.6667, 0.3333, 0.108], ["Ga", 0.8333, 0.6667, 0.108], ["Ga", 0.8333, 0.1667, 0.108], ["N", 0.1667, 0.6667, 0.1213], ["N", 0.3333, 1.0, 0.1213], ["N", 0.1667, 0.1667, 0.1213], ["N", 0.3333, 0.5, 0.1213], ["N", 0.5, 0.8333, 0.1213], ["N", 0.5, 0.3333, 0.1213], ["N", 0.6667, 0.6667, 0.1213], ["N", 0.8333, 1.0, 0.1213], ["N", 0.6667, 0.1667, 0.1213], ["N", 0.8333, 0.5, 0.1213], ["N", 0.0, 0.8333, 0.1213], ["N", 1.0, 0.3333, 0.1213], ["Ga", 0.1667, 0.6667, 0.162], ["Ga", 0.3333, 1.0, 0.162], ["Ga", 0.1667, 0.1667, 0.162], ["Ga", 0.3333, 0.5, 0.162], ["Ga", 0.5, 0.8333, 0.162], ["Ga", 0.5, 0.3333, 0.162], ["Ga", 0.6667, 0.6667, 0.162], ["Ga", 0.8333, 1.0, 0.162], ["Ga", 0.6667, 0.1667, 0.162], ["Ga", 0.8333, 0.5, 0.162], ["Ga", 0.0, 0.8333, 0.162], ["Ga", 1.0, 0.3333, 0.162], ["N", 0.0, 0.5, 0.1753], ["N", 0.1667, 0.8333, 0.1753], ["N", 0.0, 0.0, 0.1753], ["N", 0.1667, 0.3333, 0.1753], ["N", 0.3333, 0.6667, 0.1753], ["N", 0.3333, 0.1667, 0.1753], ["N", 0.5, 0.5, 0.1753], ["N", 0.6667, 0.8333, 0.1753], ["N", 0.5, 0.0, 0.1753], ["N", 0.6667, 0.3333, 0.1753], ["N", 0.8333, 0.6667, 0.1753], ["N", 0.8333, 0.1667, 0.1753], ["Ga", 0.0, 0.5, 0.216], ["Ga", 0.1667, 0.8333, 0.216], ["Ga", 0.0, 0.0, 0.216], ["Ga", 0.1667, 0.3333, 0.216], ["Ga", 0.3333, 0.6667, 0.216], ["Ga", 0.3333, 0.1667, 0.216], ["Ga", 0.5, 0.5, 0.216], ["Ga", 0.6667, 0.8333, 0.216], ["Ga", 0.5, 0.0, 0.216], ["Ga", 0.6667, 0.3333, 0.216], ["Ga", 0.8333, 0.6667, 0.216], ["Ga", 0.8333, 0.1667, 0.216], ["N", 0.1667, 0.6667, 0.2293], ["N", 0.3333, 1.0, 0.2293], ["N", 0.1667, 0.1667, 0.2293], ["N", 0.3333, 0.5, 0.2293], ["N", 0.5, 0.8333, 0.2293], ["N", 0.5, 0.3333, 0.2293], ["N", 0.6667, 0.6667, 0.2293], ["N", 0.8333, 1.0, 0.2293], ["N", 0.6667, 0.1667, 0.2293], ["N", 0.8333, 0.5, 0.2293], ["N", 0.0, 0.8333, 0.2293], ["N", 1.0, 0.3333, 0.2293], ["H", 0.3333, 1.0, 0.2505], ["H", 0.1667, 0.1667, 0.2505], ["H", 0.3333, 0.5, 0.2505], ["H", 0.5, 0.8333, 0.2505], ["H", 0.6667, 0.6667, 0.2505], ["H", 0.6667, 0.1667, 0.2505], ["H", 0.8333, 0.5, 0.2505], ["H", 0.0, 0.8333, 0.2505], ["H", 1.0, 0.3333, 0.2505], ["O", 0.9859, 0.0109, 0.6196], ["O", 0.0272, 0.47, 0.7386], ["O", 0.0113, 0.243, 0.9042], ["O", 0.1091, 0.2762, 0.6588], ["O", 0.6546, 0.8755, 0.9094], ["O", 0.8772, 0.1503, 0.7223], ["Tb", 0.6792, 0.52, 0.6519], ["Lu", 0.7992, 0.9091, 0.8799], ["O", 0.5617, 0.5961, 0.6818], ["Tb", 0.8639, 0.4143, 0.7061], ["O", 0.3406, 0.6489, 0.6793], ["O", 0.015, 0.9931, 0.9586], ["Lu", 0.0014, 0.8121, 0.9399], ["O", 0.4114, 0.6508, 0.813], ["O", 0.1768, 0.8385, 0.9622], ["O", 0.9076, 0.9123, 0.6768], ["O", 0.3871, 0.1824, 0.7364], ["Lu", 0.9867, 0.3376, 0.9423], ["O", 0.5553, 0.4688, 0.7617], ["Tb", 0.5365, 0.1168, 0.7569], ["Tb", 0.0423, 0.1318, 0.6963], ["O", 0.4579, 0.0379, 0.6884], ["O", 0.6626, 0.2691, 0.7252], ["Lu", 0.2011, 0.4958, 0.7097], ["Tb", 0.5227, 0.3748, 0.8078], ["Lu", 0.7104, 0.1639, 0.8174], ["O", 0.0089, 0.0388, 0.86], ["Tb", 0.0946, 0.1055, 0.8155], ["O", 0.028, 0.5069, 0.6214], ["O", 0.1493, 0.3178, 0.96], ["Lu", 0.2182, 0.2093, 0.7547], ["O", 0.5244, 0.0971, 0.9111], ["O", 0.2021, 0.0808, 0.6729], ["O", 0.05, 0.4908, 0.6792], ["O", 0.5861, 0.3532, 0.8509], ["O", 0.4948, 0.32, 0.6724], ["O", 0.48, 0.4886, 0.6254], ["O", 0.2983, 0.1796, 0.7966], ["O", 0.0875, 0.0181, 0.7285], ["Tb", 0.1595, 0.1688, 0.9297], ["Tb", 0.7903, 0.9785, 0.6434], ["Lu", 0.7889, 0.9851, 0.7556], ["O", 0.7807, 0.5504, 0.6966], ["O", 0.8272, 0.1619, 0.9611], ["O", 0.5213, 0.9941, 0.6217], ["Tb", 0.1952, 0.485, 0.8138], ["O", 0.8827, 0.7964, 0.9002], ["Lu", 0.9685, 0.2979, 0.7694], ["O", 0.9281, 0.6999, 0.7597], ["O", 0.7651, 0.0477, 0.8474], ["O", 0.5518, 0.2032, 0.7988], ["O", 0.1745, 0.8255, 0.6231], ["O", 0.3578, 0.2464, 0.9071], ["Lu", 0.9569, 0.3313, 0.6464], ["Tb", 0.9108, 0.7814, 0.7133], ["O", 0.6509, 0.849, 0.9638], ["Tb", 0.7366, 0.5766, 0.8668], ["Lu", 0.7215, 0.6636, 0.7723], ["O", 0.7432, 0.5752, 0.8105], ["Lu", 0.9743, 0.6775, 0.8112], ["O", 0.0962, 0.8983, 0.8164], ["Tb", 0.5431, 0.3875, 0.7166], ["O", 0.9911, 0.1056, 0.7762], ["O", 0.3308, 0.6612, 0.738], ["O", 0.5074, 0.9497, 0.8121], ["O", 0.6695, 0.3514, 0.6236], ["Lu", 0.4892, 0.6728, 0.6466], ["O", 0.1855, 0.3723, 0.7772], ["Tb", 0.4344, 0.7858, 0.7757], ["O", 0.6556, 0.8052, 0.6197], ["Tb", 0.5243, 0.1524, 0.6469], ["O", 0.683, 0.7364, 0.8551], ["O", 0.1692, 0.9586, 0.9116], ["O", 0.733, 0.7855, 0.7342], ["Tb", 0.0894, 0.8911, 0.8691], ["O", 0.9371, 0.3219, 0.8163], ["O", 0.331, 0.1721, 0.961], ["Lu", 0.311, 0.2838, 0.6511], ["O", 0.3131, 0.0266, 0.8533], ["O", 0.1178, 0.7876, 0.7065], ["O", 0.8408, 0.1644, 0.6193], ["O", 0.9646, 0.6675, 0.8549], ["O", 0.3261, 0.6505, 0.6208], ["Tb", 0.5326, 0.7408, 0.71], ["O", 0.6298, 0.8981, 0.6773], ["Lu", 0.3445, 0.0102, 0.9396], ["Tb", 0.5326, 0.3619, 0.9389], ["O", 0.3248, 0.9106, 0.7661], ["O", 0.1672, 0.3081, 0.8394], ["O", 0.6429, 0.5207, 0.9073], ["O", 0.7483, 0.143, 0.7758], ["O", 0.5801, 0.9398, 0.7389], ["Lu", 0.4575, 0.1848, 0.8792], ["O", 0.6622, 0.308, 0.9617], ["O", 0.7703, 0.2418, 0.672], ["O", 0.2316, 0.3225, 0.7165], ["O", 0.3416, 0.1618, 0.622], ["O", 0.4755, 0.967, 0.9645], ["Lu", 0.2709, 0.0108, 0.7069], ["O", 0.8523, 0.6879, 0.626], ["O", 0.1344, 0.6396, 0.7947], ["O", 0.8151, 0.6823, 0.9617], ["O", 0.0148, 0.5167, 0.9605], ["Lu", 0.6451, 0.0138, 0.9388], ["Tb", 0.0489, 0.8995, 0.6442], ["Lu", 0.9825, 0.2217, 0.8612], ["O", 0.6695, 0.8234, 0.7876], ["Lu", 0.3305, 0.0024, 0.8101], ["O", 0.5056, 0.5186, 0.9609], ["Tb", 0.661, 0.7004, 0.935], ["Lu", 0.5968, 0.8227, 0.8283], ["Tb", 0.1879, 0.6692, 0.6498], ["Tb", 0.1316, 0.7045, 0.7501], ["Lu", 0.6584, 0.0761, 0.7008]]}, "definitions": "The barrier for holes is the channel's valence edge less the insulator's, and that for electrons is the insulator's conduction edge less the channel's. By our own rule, the glass's valence edge passes over one filled level for every 20 anions, which in oxides usually puts it 0.2 to 0.7 eV under the highest, and with nitrogen can put it further. Its conduction edge passes over up to as many empty levels that are spread over fewer than ten atoms.", "run_times": ["r²SCAN and HSE06 on the channel's crystal in our DFT code (4 atoms): 11 s on 16 vCPUs (Intel Xeon).", "melt, quench and vibrations of the glass with PET-MAD, 6 runs (100 atoms): 1,041 to 2,554 s each on 4 vCPUs (AMD EPYC).", "r²SCAN relaxation of the glass in our DFT code, 6 runs (100 atoms): 253 to 709 s each on 16 vCPUs (Intel Xeon).", "levels of the glass in our DFT code, once with HSE06 and twice with dielectric-dependent PBE0, 6 runs (100 atoms): 587 to 785 s each on 16 vCPUs (Intel Xeon).", "melt and quench of the insulator on the channel with PET-MAD, 10 runs (282 atoms): 692 to 1,531 s each on 16 vCPUs (AMD EPYC, Intel Xeon).", "r²SCAN relaxation of the stack in our DFT code, 10 runs (372 atoms): 395 to 1,055 s each on 16 vCPUs (Intel Xeon)."]}